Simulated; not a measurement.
{"formula": "Ni3Fe4(PO4)6", "space_group": "P-1", "property": "dielectric response", "method": {"name": "r²SCAN+U (U = 2.4 eV on Ni and 2.5 eV on Fe) finite displacements for the vibrations and the Born charges, by forces and Berry phases, and HSE06 perturbation theory for the electronic permittivity, at 0 K, in its magnetic order", "program": "dft", "known_error": "In our tests of this method on magnetic insulators in which HSE06 gave a value, most of them with a U, the electronic permittivity was typically 5% from the measured one (12 crystals, whose mean errors reached 10%), and the static one typically 7% (15, many measured at room temperature, whose mean errors reached 21%)."}, "notes": ["Perturbation theory here doesn't take r²SCAN with spin, so the electronic permittivity is HSE06's, on the same structure.", "The indices and the reflectance, at normal incidence, hold well below the gap and above the vibrations, and the polarisability is by Clausius and Mossotti's relation. A single permittivity is a mean over directions, and the single index and the reflectance follow from the mean electronic permittivity. The principal indices are listed lowest first, and the birefringence is their spread.", "Tensors have x along a and y in the plane of a and b, and a Born tensor is that of the atom at its site's listed position, with a row for each direction of the field. An element's sites are numbered in the structure's order.", "The listed frequencies are harmonic, at Γ and transverse, with each degenerate set given once. Stability away from Γ wasn't calculated.", "The remaining notes are on the crystal's structure and ground state.", "In our tests on oxides, the gap in r²SCAN with a U missed measured ones by 0.5 eV on average, and was about as often too wide as too narrow.", "r²SCAN+U can choose the wrong magnetic order, or give one to a crystal that really has none."], "caution": "Some of these results are doubtful; see the notes after them.", "structure": {"cell": {"a": 6.327, "b": 7.929, "c": 9.201, "alpha": 104.43, "beta": 108.68, "gamma": 101.24}, "sites": [["Ni", "1a", 0, 0, 0], ["Ni", "2i", 0.2663, 0.8023, 0.2738], ["Fe", "2i", 0.0489, 0.7253, 0.5256], ["Fe", "2i", 0.3902, 0.4521, 0.1202], ["P", "2i", 0.0909, 0.5951, 0.8342], ["P", "2i", 0.2355, 0.1458, 0.7758], ["P", "2i", 0.3974, 0.2254, 0.375], ["O", "2i", 0.022, 0.1907, 0.6692], ["O", "2i", 0.0614, 0.552, 0.6534], ["O", "2i", 0.1177, 0.7876, 0.9246], ["O", "2i", 0.1269, 0.5331, 0.1624], ["O", "2i", 0.2139, 0.9467, 0.7096], ["O", "2i", 0.2347, 0.1939, 0.9508], ["O", "2i", 0.2468, 0.2696, 0.4695], ["O", "2i", 0.2733, 0.0395, 0.2367], ["O", "2i", 0.3066, 0.5338, 0.914], ["O", "2i", 0.3685, 0.7737, 0.5002], ["O", "2i", 0.4541, 0.3695, 0.2982], ["O", "2i", 0.4631, 0.2628, 0.778]], "relaxed_in": "r²SCAN+U (U = 2.4 eV on Ni and 2.5 eV on Fe)", "starting_structure": "a measured one from the Crystallography Open Database"}, "values": {"static_permittivity": 9.68, "electronic_permittivity": 3.51, "ionic_permittivity": 6.17, "refractive_index": 1.87, "principal_refractive_indices": [1.839, 1.875, 1.904], "birefringence": 0.064, "reflectance_below_the_gap": 0.092, "electronic_polarisability_Å3_per_formula_unit": 43.9, "static_permittivity_tensor": [[9.42, 0.44, -0.1], [0.44, 9.14, 0.24], [-0.1, 0.24, 10.5]], "electronic_permittivity_tensor": [[3.52, 0.03, -0.1], [0.03, 3.54, -0.04], [-0.1, -0.04, 3.46]], "born_charges_e": [{"site": "Ni1", "mean": 2.38, "tensor": [[2.04, -0.04, -0.08], [-0.05, 2.76, 0.06], [-0.11, -0.04, 2.33]]}, {"site": "Ni2", "mean": 2.28, "tensor": [[2.4, -0.2, -0.18], [-0.14, 2.42, -0.03], [-0.17, -0.13, 2.01]]}, {"site": "Fe1", "mean": 3.87, "tensor": [[4.1, 0.02, -0.22], [0.14, 3.79, 0.38], [-0.26, -0.02, 3.71]]}, {"site": "Fe2", "mean": 3.73, "tensor": [[3.66, 0.26, -0.29], [0.07, 3.71, -0.62], [-0.21, 0.01, 3.81]]}, {"site": "P1", "mean": 3.93, "tensor": [[4.42, -0.18, 0.13], [-0.19, 3.27, -0.34], [0.08, -0.05, 4.1]]}, {"site": "P2", "mean": 4.18, "tensor": [[3.78, 0.27, 0.01], [-0.02, 4.43, 0.31], [0.21, 0.4, 4.32]]}, {"site": "P3", "mean": 4.34, "tensor": [[4.78, 0, 0], [0.26, 4.31, -0.04], [-0.11, -0.75, 3.93]]}, {"site": "O1", "mean": -1.95, "tensor": [[-2.06, 0.32, -0.32], [0.41, -1.66, 0.62], [-0.51, 0.73, -2.15]]}, {"site": "O2", "mean": -2.03, "tensor": [[-1.2, 0.14, 0.36], [-0.03, -2.0, 0.41], [0.41, 0.16, -2.88]]}, {"site": "O3", "mean": -1.66, "tensor": [[-1.39, 0.54, 0.3], [0.47, -1.98, -0.49], [0.28, -0.5, -1.59]]}, {"site": "O4", "mean": -1.91, "tensor": [[-2.74, -0.53, 0.17], [-0.34, -1.77, -0.11], [0.17, -0.18, -1.22]]}, {"site": "O5", "mean": -1.96, "tensor": [[-1.13, 0.08, 0.07], [0.21, -2.91, -1.26], [0.1, -1.14, -1.84]]}, {"site": "O6", "mean": -1.94, "tensor": [[-1.34, -0.33, 0.43], [-0.27, -1.74, -0.29], [0.5, -0.35, -2.75]]}, {"site": "O7", "mean": -2.03, "tensor": [[-3.6, 0.09, 0.75], [-0.15, -1.11, 0], [0.72, 0.08, -1.39]]}, {"site": "O8", "mean": -1.84, "tensor": [[-1.25, 0.05, -0.22], [0, -2.4, -0.55], [-0.22, -0.2, -1.86]]}, {"site": "O9", "mean": -2.13, "tensor": [[-2.94, 0.48, -0.43], [0.45, -1.59, 0.66], [-0.43, 0.6, -1.85]]}, {"site": "O10", "mean": -2.06, "tensor": [[-2.85, 0.05, -0.76], [0.19, -1.24, 0.29], [-0.63, 0.44, -2.09]]}, {"site": "O11", "mean": -2.05, "tensor": [[-1.24, -0.34, 0.19], [-0.34, -2.77, 1.33], [0.2, 1.41, -2.15]]}, {"site": "O12", "mean": -1.95, "tensor": [[-2.44, -0.7, 0.04], [-0.7, -2.14, -0.29], [-0.07, -0.49, -1.26]]}], "infrared_active_frequencies_cm-1": [119, 124, 138, 140, 154, 158, 175, 180, 182, 188, 212, 222, 234, 238, 246, 260, 262, 269, 282, 295, 304, 321, 325, 345, 360, 383, 393, 399, 416, 441, 465, 481, 519, 541, 553, 560, 574, 586, 603, 614, 637, 642, 915, 930, 936, 948, 958, 980, 1003, 1021, 1074, 1096, 1158, 1188], "permittivity_that_each_adds": [0.24, 0.12, 0.12, 0.11, 0.36, 0.04, 0.03, 0.15, 0.12, 0.03, 0.17, 0.08, 0.16, 0.12, 0.18, 0.34, 0.14, 0.32, 0.1, 0.34, 0.13, 0.11, 0.49, 0.24, 0.17, 0.11, 0.14, 0.13, 0.01, 0.02, 0.02, 0.01, 0.02, 0.06, 0.04, 0.01, 0.03, 0.09, 0.02, 0.05, 0.03, 0.01, 0.25, 0.07, 0.13, 0.06, 0.07, 0.02, 0.03, 0.06, 0.05, 0.08, 0.14, 0.0], "other_optical_frequencies_cm-1": [99, 115, 119, 134, 137, 153, 161, 175, 183, 188, 198, 214, 221, 229, 242, 250, 254, 258, 273, 293, 313, 325, 337, 358, 364, 378, 388, 393, 414, 442, 464, 482, 512, 544, 561, 573, 586, 591, 604, 616, 629, 637, 934, 940, 945, 966, 982, 987, 1003, 1012, 1073, 1091, 1166, 1206], "highest_polar_longitudinal_frequency_cm-1": 1249}, "ground_state": {"method": "r²SCAN+U", "program": "dft", "energy_above_hull_meV_per_atom": 0, "magnetic_order": "antiferromagnetic"}, "notes_on_the_results": {"notes": ["Those differ slightly, which adds to the error of any difference between the runs, and can by itself fail a check.", "Of the 6.17 that the ions add to the mean permittivity, 0.49 comes from the vibration at 325 cm⁻¹ (kinetic energy 55% O and 31% Fe). The lowest vibration that adds 0.1 or more is at 119 cm⁻¹ (56% O and 28% Ni), and adds 0.24. The polar vibrations' mean frequency, weighted by what each adds and taken over inverse squares, is 238 cm⁻¹.", "The lowest optical vibration's kinetic energy is 42% Ni, 31% O and 18% Fe, and the highest one's 62% O and 38% P.", "The structure's symmetry forbids piezoelectricity.", "For comparison, the crystal was relaxed again and calculated wholly in PBEsol, with a U of 3.5 eV on Fe and 6.2 eV on Ni. Its volume there is 0.3% larger. Its gap on the k-mesh is then 1.95 eV. That gives a mean electronic permittivity of 4.26 and a static one of 11.0, with the lowest vibration at 95 cm⁻¹. That relaxation, and any run in PBEsol with phonons or Berry phases, count in this record's times, but not in its values."]}, "run_times": {"this_property": ["r²SCAN+U finite-difference Γ-point phonons with their ground state (74 atoms, 18 k-points, spin-polarised): 1.8 h on 16 vCPUs (AMD EPYC).", "r²SCAN+U single point with Berry-phase polarisation, 112 runs (74 atoms, 48 k-points, spin-polarised): 69 s to 4.4 min each on 16 vCPUs (AMD EPYC), summing to 6.6 h.", "HSE06 single point (74 atoms, 8 k-points, spin-polarised): 82 min on 16 vCPUs (AMD EPYC).", "HSE06 DFPT permittivity and Born charges with their ground state (74 atoms, 8 k-points, further k-points of its own for the field's response, spin-polarised): 29 min on 32 vCPUs (AMD EPYC).", "PBEsol+U single point, 4 runs (74 atoms, spin-polarised): from 26 s (18 k-points) to 95 s (48 k-points) on 16 vCPUs (AMD EPYC), summing to 3.2 min.", "PBEsol+U search for the lowest filling of the orbitals (74 atoms, 4 k-points, spin-polarised, light settings): 2.5 min on 16 vCPUs (AMD EPYC).", "PBEsol+U single point, with its SCF unconverged (74 atoms, 18 k-points, spin-polarised): 17 min on 16 vCPUs (AMD EPYC).", "PBEsol+U single point (74 atoms, 18 k-points, spin-polarised): 8.5 min on 32 vCPUs (AMD EPYC).", "PBEsol+U relaxation (74 atoms, 18 k-points, spin-polarised, 6 steps): 53 s on 16 vCPUs (AMD EPYC).", "PBEsol+U single point with band energies, 3 runs (74 atoms, 48 k-points, spin-polarised): from 59 s (bands at 15 k-points) to 2.8 min (bands at 66 k-points) on 16 vCPUs (AMD EPYC), summing to 5.5 min.", "PBEsol+U DFPT Γ-point phonons, permittivity and Born charges with their ground state (74 atoms, 18 k-points, further k-points of its own for the field's response, spin-polarised): 66 min on 16 vCPUs (AMD EPYC).", "Together these used 203 vCPU-hours."]}}